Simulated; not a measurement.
{"formula": "YAlO3", "space_group": "Pmc2_1", "property": "dielectric response", "method": {"name": "r²SCAN perturbation theory, at 0 K", "program": "dft", "known_error": "In our tests against measurements, in r²SCAN, electronic permittivities of main-group and closed-shell compounds were typically 4% too high (65 crystals), and static ones under 20 were 4% off (85, mostly measured at room temperature)."}, "notes": ["The indices and the reflectance, at normal incidence, hold well below the gap and above the vibrations, and the polarisability is by Clausius and Mossotti's relation. A single permittivity is a mean over directions, and the single index and the reflectance follow from the mean electronic permittivity. The principal indices are listed lowest first, and the birefringence is their spread.", "Tensors have x along a and y in the plane of a and b, and a Born tensor is that of the atom at its site's listed position, with a row for each direction of the field. An element's sites are numbered in the structure's order.", "The listed frequencies are harmonic, at Γ and transverse, with each degenerate set given once. Stability away from Γ wasn't calculated.", "The static permittivity is for a cell that keeps its shape, so it leaves out any part from a piezoelectric strain.", "The remaining notes are on the crystal's structure and ground state.", "The gap in r²SCAN is typically 20 to 30% too narrow, by our tests."], "caution": "The crystal's structure or ground state is in some doubt; see the notes after the results.", "structure": {"cell": {"a": 3.47, "b": 5.696, "c": 5.535}, "sites": [["Y", "2a", 0, 0.1615, 0], ["Al", "2b", 0.5, 0.3126, 0.4565], ["O", "2a", 0, 0.2378, 0.4056], ["O", "2b", 0.5, 0.0852, 0.7089], ["O", "2b", 0.5, 0.4131, 0.1129]], "relaxed_in": "r²SCAN", "starting_structure": "a calculated one from the Alexandria database"}, "values": {"static_permittivity": 13.4, "electronic_permittivity": 3.7, "ionic_permittivity": 9.66, "refractive_index": 1.92, "principal_refractive_indices": [1.899, 1.929, 1.946], "birefringence": 0.046, "reflectance_below_the_gap": 0.1, "electronic_polarisability_Å3_per_formula_unit": 6.19, "static_permittivity_tensor": [[13.2, 0, 0], [0, 11.4, 0], [0, 0, 15.5]], "electronic_permittivity_tensor": [[3.79, 0, 0], [0, 3.61, 0], [0, 0, 3.72]], "born_charges_e": [{"site": "Y", "mean": 3.67, "tensor": [[3.94, 0, 0], [0, 3.37, 0.37], [0, 0.28, 3.69]]}, {"site": "Al", "mean": 2.92, "tensor": [[2.76, 0, 0], [0, 3.05, 0.1], [0, -0.15, 2.97]]}, {"site": "O1", "mean": -2.15, "tensor": [[-2.27, 0, 0], [0, -2.0, -0.07], [0, 0.11, -2.18]]}, {"site": "O2", "mean": -2.26, "tensor": [[-2.43, 0, 0], [0, -1.89, -0.05], [0, 0.04, -2.47]]}, {"site": "O3", "mean": -2.18, "tensor": [[-2.01, 0, 0], [0, -2.52, 0.23], [0, 0.18, -2.01]]}], "infrared_active_frequencies_cm-1": [143, 205, 228, 250, 282, 296, 308, 313, 352, 367, 388, 391, 419, 458, 504, 513, 532, 605, 606, 686, 751, 804], "permittivity_that_each_adds": [0.31, 0.2, 1.96, 1.23, 0.86, 0.41, 0.08, 0.13, 0.1, 0.29, 0.1, 1.47, 1.1, 0.91, 0.04, 0.07, 0.05, 0.0, 0.0, 0.04, 0.14, 0.17], "other_optical_frequencies_cm-1": [122, 301, 397, 400, 800], "highest_polar_longitudinal_frequency_cm-1": 890}, "measured": ["Measured on YAlO3 (orthorhombic distorted perovskite (Pbnm), Pnma): electronic permittivity 3.677 (single crystal, along a, 300 K, spectroscopic ellipsometry).", "Measured on YAlO3 (orthorhombic distorted perovskite (Pbnm), Pnma): electronic permittivity 3.625 (single crystal, along b, 300 K, spectroscopic ellipsometry).", "Measured on YAlO3 (perovskite): refractive index 1.94 (emission peak 347 nm).", "Measured on YAlO3 (Pnma): refractive index 1.95 (single crystal, at 370 nm, Ce-activated).", "Measured on YAlO3 (Pnma): size of the birefringence 0.017 (single crystal, at 589 nm).", "Measured on YAlO3 (phase not stated): static permittivity 16 (77 K, at 10 GHz).", "Measured on YAlO3 (Pnma): static permittivity 15.7 (at 10 GHz)."], "ground_state": {"method": "r²SCAN", "program": "dft", "energy_above_hull_meV_per_atom": 79, "magnetic_order": "none"}, "notes_on_the_results": {"notes": ["Of the 9.66 that the ions add to the mean permittivity, 1.96 comes from the vibration at 228 cm⁻¹ (kinetic energy 45% Y, 33% O and 22% Al), 1.47 from that at 391 cm⁻¹ (63% O and 37% Al) and 1.23 from that at 250 cm⁻¹ (48% O, 34% Y and 18% Al). The lowest vibration that adds 0.1 or more is at 143 cm⁻¹ (75% Y, 13% Al and 12% O), and adds 0.31. The polar vibrations' mean frequency, weighted by what each adds and taken over inverse squares, is 284 cm⁻¹.", "The lowest optical vibration's kinetic energy is 94% Y, and the highest one's 77% O and 23% Al.", "The remaining notes are on the crystal's structure and ground state.", "The crystal lies 79 meV per atom above another structure of this formula, one from the Materials Project in space group Pnma."]}, "run_times": {"this_property": ["r²SCAN DFPT Γ-point phonons, permittivity and Born charges with their ground state (10 atoms, 90 k-points, further k-points of its own for the field's response): 17 s on 16 vCPUs (Intel Xeon)."]}}